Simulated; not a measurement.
{"formula": "AgSbF6", "space_group": "Ia-3", "property": "spin–orbit splittings at the band edges", "method": {"name": "r²SCAN with spin–orbit coupling", "program": "dft", "known_error": "In our tests on 11 semiconductors with no atom heavier than tellurium, r²SCAN's split-off energies were typically 5% under the measured ones (in Carrier and Wei, arXiv:cond-mat/0403409), while its gaps are usually too narrow, and its spin splittings have had only one test against measurement (Sakano et al., arXiv:1205.3005)."}, "notes": ["The bands, and so the gap, were made self-consistent with spin–orbit coupling, with no atom moved.", "The crystal has an inversion, which with time reversal keeps every level twofold, so no band's spins are split.", "The remaining notes are on the crystal's structure and ground state.", "r²SCAN puts Cu's and Ag's filled d levels too high, so such a compound's gap is typically 1 to 2 eV too narrow, and can close.", "With spin–orbit coupling a gap in r²SCAN is usually too narrow, so it needn't be nearer the real one than the gap without."], "caution": "Some of these results are doubtful; see the notes after them.", "structure": {"cell": {"a": 9.72}, "sites": [["Ag", "8a", 0, 0, 0], ["Sb", "8b", 0.25, 0.25, 0.25], ["F", "48e", 0.1039, 0.1361, 0.3118]], "relaxed_in": "r²SCAN", "starting_structure": "a measured one from the Crystallography Open Database"}, "values": {"r²SCAN_gap_without_the_coupling_eV": 2.26, "r²SCAN_gap_with_the_coupling_eV": 2.11, "valence_top_at": "Γ", "conduction_bottom_at": "Γ", "valence_spin_splitting_meV": 0, "valence_spin_splitting_coefficient_α_eV_Å": 0, "conduction_spin_splitting_meV": 0, "conduction_spin_splitting_coefficient_α_eV_Å": 0}, "ground_state": {"method": "r²SCAN", "program": "dft", "energy_above_hull_meV_per_atom": 0, "magnetic_order": "none"}, "notes_on_the_results": {"notes": ["Without the coupling, the valence edge at Γ is a threefold level. With it, the second pair of levels there lies 31 meV lower than the first, and the third 31 meV lower. The closest fit to one threefold level has a split-off energy of 31 meV, with the reverse of the coupling's sign in p orbitals. That doesn't count as a value, since without the coupling another level lies only 9.1 meV beyond it, and may be among those pairs.", "Without the coupling, the conduction edge isn't a threefold level that lies clear of the other bands, so it gets no split-off energy.", "The remaining notes are on the crystal's structure and ground state.", "Learned potentials relaxed some other structures of this formula and put them higher, and DFT didn't calculate them, so one may still be lower.", "The ground state's band edges weren't searched for again with spin–orbit coupling, so its gap with that may be too wide."]}, "run_times": {"this_property": ["r²SCAN+SOC single point with band energies (32 atoms, 3×3×3 k-mesh, with a search for the band edges over many further k-points): 21 s on 16 vCPUs (AMD EPYC)."]}}